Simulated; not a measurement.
{"formula": "AgCuAl2S4", "space_group": "I-42m", "property": "point defect", "of": {"defect": "F on S's site"}, "method": {"name": "r²SCAN supercell at one k-point, searched from several starting structures in PBEsol, corrected for its size, and set against HSE06's band edges", "program": "VASP 6.6.1, with our DFT code for the band edges and the permittivity, and pydefect 0.10.1 for the correction"}, "notes": ["Charges from +1 to −3 were calculated, in a supercell of 48 atoms whose images lie 10.1 Å apart. There, at one mean-value k-point, away from Γ, VASP relaxed 19 defect structures with PBEsol, and then, with r²SCAN, the best at each charge that the defect held. A relaxation stops, often at its first step in the second functional, once it is predicted to gain under 4 meV more in the first or 8 meV in the second, and that gain is counted. One that runs out of steps may have up to 50 meV left. The size correction (after Kumagai and Oba) uses a static permittivity of 7.4 to 7.9 by axis.", "F₂ is taken as no richer than at 1000 K and 1 bar, and all else is at 0 K.", "The remaining notes are on the crystal's structure and ground state.", "r²SCAN puts Cu's and Ag's filled d levels too high, so such a compound's gap is typically 0.6 to 1.1 eV too narrow, and can close."], "caution": "Some of these results are doubtful; see the notes after them.", "structure": {"cell": {"a": 5.307, "c": 11.192}, "sites": [["Ag", "2a", 0, 0, 0], ["Cu", "2b", 0, 0, 0.5], ["Al", "4d", 0, 0.5, 0.25], ["S", "8i", 0.2329, 0.2329, 0.3651]], "relaxed_in": "r²SCAN", "starting_structure": "a calculated one from the Alexandria database"}, "values": {"host_band_gap_eV": 2.58, "stable_charges": [1, -1], "transition_levels": [{"charges": "+1/-1", "above_valence_band_eV": 1.49, "below_conduction_band_eV": 1.09}], "formation_energy_with_fermi_level_at_valence_band_top_eV": {"+1": 0.76, "0": 2.67, "-1": 3.74, "-2": 7.18}, "formation_energy_with_fermi_level_in_mid_gap_eV": 2.05, "growth_for_these_energies": {"favours_the_defect": "most", "chemical_potentials_from_elements_at_0_K_eV": {"F": -4.61, "S": -1.0}, "in_equilibrium_with": ["the phases into which the crystal would decompose, in its place", "elemental Ag", "solid AgAlS₂ from the Materials Project", "solid CuAlS₂ from the Materials Project", "solid AlF₃ from the Materials Project", "solid CuAl₅S₈ from the Materials Project"]}}, "ground_state": {"method": "r²SCAN", "program": "our DFT code", "energy_above_hull_meV_per_atom": 39, "magnetic_order": "none"}, "notes_on_the_results": {"notes": ["Aligned by the mean electrostatic potential, HSE06's valence-band top lies 0.71 eV below r²SCAN's, and its conduction-band bottom 0.04 eV above r²SCAN's, whose gap is 1.83 eV with the supercell's settings. Unless it is said below, a deep level stays put while those edges move, so its depth changes by that edge's shift.", "The level (+1/−1) takes more than one electron at once (negative U), and there the charge 0 lies 0.42 eV higher.", "At a charge of +1, it has 2 Al at 1.86 Å, where S had 2 Al at 2.28 Å, 1 Cu at 2.31 Å and 1 Ag at 2.51 Å (of which 1 Ag is now 3.43 Å away and 1 Cu is now 3.54 Å away), and lies 0.8 Å off the site. At a charge of −1, it has 1 Al at 1.68 Å, 1 Cu at 2.44 Å and 1 Ag at 2.66 Å, where S had 2 Al at 2.28 Å, 1 Cu at 2.31 Å and 1 Ag at 2.51 Å (of which 1 Al is now 3.39 Å away), and lies 1.3 Å off the site, and one Cu atom has moved 1.2 Å off its site.", "These energies put the crystal 39 meV per atom above its competing phases of other formulas, so it is taken as level with them, which narrows the chemical potentials' range or fixes them.", "The following capture's numbers are only for information, and aren't settled, since its level may in truth be shallow. At a charge of 0 the defect can capture an electron from the conduction-band bottom, which frees 1.51 eV. The atoms then rearrange, by 21.0 amu^½ Å in mass-weighted distance, and give 1.34 eV to phonons, so the emission peaks at 0.16 eV. Of that relaxation, 0.09 eV is the correction for the cell's size, mostly for the ions' polarisation beyond it. The motion and its forces are only those within the cell. An atom moves by 1.5 Å or more, so that distance is too long if a like site lies nearer. By the forces that set off that motion, the phonons' mean energy is 19 meV, and so the Huang–Rhys factor is 70. That makes the band 0.38 eV wide at half its height in the cold, and 0.63 eV at 300 K. The two states' parabolas cross 0.01 eV up, which is the classical barrier to capture without light. Any error in HSE06's gap passes into these energies. This capture is at the level (0/−1), 1.07 eV above the valence-band top and 1.51 eV below the conduction-band bottom. That isn't among the levels above, since the state at a charge of 0 misses being stable by 0.42 eV where it comes nearest. In that state, with one unpaired electron and 46% of the atoms' spin on one Ag and one Al, it has 2 Al at 1.77 to 1.96 Å, where S had 2 Al at 2.28 Å, 1 Cu at 2.31 Å and 1 Ag at 2.51 Å (of which 1 Ag is now 2.82 Å away and 1 Cu is now 3.50 Å away), and lies 1.0 Å off the site.", "With the Fermi level at the valence-band top, the formation energy is 10.44 eV at a charge of −3. By these runs that charge is never stable, and in a larger cell the defect may not keep it.", "Only the nearest neighbours are listed, so longer bonds may be left out. HSE06 often makes so wide a gap too narrow, by a few tenths of an eV or, in the widest, by over 2 eV, so levels may lie further from one edge or both than is given, and one just inside the true gap may be missed. The edges' error also passes into the formation energies of charged states, and of those with a shallow or localised carrier."], "on_the_method": {"known_error": "Twenty donors' levels were 0.15 eV from measured ones on average, but the seven deeper than 0.1 eV were 0.4 off and the worst 1.4; formation energies were 0.5 eV off for Schottky and Frenkel pairs, nearly all in halides, and a like calculation of neutral oxygen vacancies was 0.8 eV off."}}, "run_times": {"this_property": ["Our DFT code, r²SCAN single point (8 atoms, 75 k-points): 5 s on 4 vCPUs (Intel Xeon 6975P-C).", "Our DFT code, HSE06 single point with band energies (8 atoms, 75 k-points, bands at 2 k-points): 33 s on 16 vCPUs (AMD EPYC).", "Our DFT code, r²SCAN single point with band energies (8 atoms, 147 k-points, bands at 4 k-points): 4 s on 4 vCPUs (Intel Xeon 6975P-C).", "Our DFT code, r²SCAN DFPT Γ-point phonons, permittivity and Born charges with their ground state (8 atoms, 5×5×5 k-mesh, further k-points of its own for the field's response): 32 s on 16 vCPUs (AMD EPYC).", "pydefect, finite-size charge corrections, 22 runs: 2 to 3 s each on 4 vCPUs (AMD EPYC), summing to 56 s.", "Its runs, timed or not, include those on the perfect crystal, and any on an element, but not those behind its hull of competing phases."]}}